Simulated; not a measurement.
{"formula": "Si", "space_group": "Pm-3n", "property": "orbital make-up of the electronic states", "method": {"name": "r²SCAN, with Löwdin's projections of the states", "program": "our DFT code", "known_error": "In our tests on 61 crystals, our DFT code and VASP agreed within 0.05 eV on a centre and 1 point on a share nine times in ten, but another choice of orbitals often changes a share by 10 to 60% of itself, and typically moves a centre by 0.1 eV, or by 0.3 for an early metal's d and 0.7 for a metal's p."}, "notes": ["Our DFT code projects the states on free atoms' orbitals, made orthogonal by Löwdin's method, and our own script averages over energy, so counts and shares are approximate.", "A shell's centre is the mean energy of the middle 80% of its filled states, over all its element's atoms, and its marks are the means around their 10% and 90% points. Its count includes its share of the bonds, so a formally empty shell has one too.", "Energies are from the valence-band top, and states are counted down to −17 eV. A shell may have gaps between its marks, so its centre is a mean and needn't be a level. Weight in a distant band can pull a mark far out, and the centre too.", "The shares of the highest filled and the lowest empty state are means over any states that are degenerate with them. Those within 0.3 eV can differ, since a flatter band nearby can outweigh that state.", "The rest of the states lies in shells that aren't named, such as most elements' outer s, or in no orbital, as between the atoms.", "The remaining notes are on the crystal's structure and ground state.", "The gap in r²SCAN is typically 20 to 30% too narrow, by our tests."], "caution": "The crystal's structure or ground state is in some doubt; see the notes after the results.", "values": {"filled_shells": {"Si 3p": {"electrons_per_atom": 2.8, "centre_eV": -2.9, "lower_mark_eV": -7.8, "upper_mark_eV": -0.6}}, "shares_within_0.3_eV_of_the_valence_band_top_percent": {"Si 3p": 97, "the rest": 3}, "shares_within_0.3_eV_of_the_conduction_band_bottom_percent": {"Si 3p": 82, "the rest": 18}, "shares_of_the_highest_filled_state_percent": {"Si 3p": 98, "the rest": 2}, "shares_of_the_lowest_empty_state_percent": {"Si 3p": 84, "the rest": 16}}, "structure": {"cell": {"a": 10.188}, "sites": [["Si", "6c", 0.25, 0, 0.5], ["Si", "16i", 0.1837, 0.1837, 0.1837], ["Si", "24k", 0, 0.3079, 0.1172]], "relaxed_in": "r²SCAN", "starting_structure": "a calculated one from the Alexandria database"}, "ground_state": {"method": "r²SCAN", "program": "our DFT code", "energy_above_hull_meV_per_atom": 93, "magnetic_order": "none"}, "notes_on_the_results": {"notes": ["The remaining notes are on the crystal's structure and ground state.", "Another structure of this formula, a measured one (COD 4104917) in space group Fd-3m, lies 93 meV per atom below the crystal."]}, "run_times": {"this_property": ["Our DFT code, r²SCAN single point with density of states (46 atoms, 3×3×3 k-mesh, 6×6×6 k-mesh for the density of states): 34 s on 16 vCPUs (AMD EPYC)."]}}